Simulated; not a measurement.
{"formula": "ZnGa2Se4", "space_group": "I-4", "property": "point defect", "of": {"defect": "interstitial Se"}, "method": {"name": "r²SCAN supercell at one k-point, searched from several starting structures in PBEsol, corrected for its size, and set against HSE06's band edges", "program": "VASP 6.6.1, with our DFT code for the band edges and the permittivity, and pydefect 0.10.1 for the correction", "known_error": "This sort of defect wasn't checked systematically, but donors' levels deeper than 0.1 eV were 0.4 eV from measured ones on average, and anion vacancies' 0.6 eV; formation energies were 0.5 eV off for Schottky and Frenkel pairs, nearly all in halides, and a like calculation of neutral oxygen vacancies was 0.8 eV off."}, "notes": ["Charges from +4 to −2 were calculated, in a supercell of 56 atoms whose images lie 11.1 Å apart. There, at one mean-value k-point, away from Γ, VASP relaxed 23 defect structures with PBEsol, and then, with r²SCAN, the best at each charge that the defect held. A relaxation stops, often at its first step in the second functional, once it is predicted to gain under 4 meV more in the first or 8 meV in the second, and that gain is counted. One that runs out of steps may have up to 50 meV left. The size correction (after Kumagai and Oba) uses a static permittivity of 9.6 to 10.1 by axis.", "The remaining notes are on the crystal's structure and ground state.", "The gap in r²SCAN is typically 20 to 30% too narrow, by our tests."], "caution": "Some of these results are doubtful; see the notes after them.", "structure": {"cell": {"a": 5.569, "c": 10.929}, "sites": [["Zn", "2a", 0, 0, 0], ["Ga", "2b", 0, 0, 0.5], ["Ga", "2c", 0, 0.5, 0.25], ["Se", "8g", 0.2362, 0.257, 0.6322]], "relaxed_in": "r²SCAN", "starting_structure": "a calculated one from the Materials Project"}, "values": {"host_band_gap_eV": 2.52, "stable_charges": [2, 0], "further_charges_may_be_stable": true, "transition_levels": [{"charges": "+2/0", "above_valence_band_eV": 0.68, "below_conduction_band_eV": 1.84}], "formation_energy_with_fermi_level_at_valence_band_top_eV": {"+4": 1.82, "+3": 1.15, "+2": 0.88, "+1": 1.64, "0": 2.23, "-1": 4.81, "-2": 7.46}, "formation_energy_with_fermi_level_in_mid_gap_eV": 2.23, "growth_for_these_energies": {"favours_the_defect": "most", "chemical_potentials_from_elements_at_0_K_eV": {"Se": 0.0}, "in_equilibrium_with": ["elemental Se"]}, "opposite_growth": {"chemical_potentials_from_elements_at_0_K_eV": {"Se": -0.93}, "in_equilibrium_with": ["solid ZnSe from the Materials Project", "solid GaSe from the Materials Project"], "adds_to_formation_energy_eV": 0.93}, "capture_of_a_carrier": {"charge_before": 2, "captures": "electron", "zero_phonon_line_eV": 1.76, "relaxation_energy_eV": 1.02, "mean_phonon_energy_meV": 19, "huang_rhys_factor": 53.9, "classical_barrier_to_nonradiative_capture_eV": 0.13, "emission_peak_if_radiative_eV": 0.74, "emission_width_at_300_K_eV": 0.55}}, "ground_state": {"method": "r²SCAN", "program": "our DFT code", "energy_above_hull_meV_per_atom": 0, "magnetic_order": "none"}, "notes_on_the_results": {"notes": ["Aligned by the mean electrostatic potential, HSE06's valence-band top lies 0.28 eV below r²SCAN's, and its conduction-band bottom 0.21 eV above r²SCAN's, whose gap is 2.02 eV with the supercell's settings. Unless it is said below, a deep level stays put while those edges move, so its depth changes by that edge's shift.", "The level (+2/0) takes more than one electron at once, but there the charge +1 lies 0.08 eV higher, so near that a negative U isn't shown. No negative state was found to be stable in the gap (though the crossing (0/−1) lies only 0.06 eV inside the conduction band).", "At a charge of 0, it has 1 Ga at 2.28 Å and 1 Se at 2.41 Å, and one Se atom has moved 0.8 Å away from it. At a charge of +2, it has 3 Se at 2.50 to 2.55 Å.", "At a charge of −2 it or the atoms near it can rearrange, but the best such structure that was found misses being stable by 0.19 eV where it comes nearest: it has 2 Ga at 2.35 to 2.45 Å, 1 Zn at 2.40 Å and 1 Se at 2.80 Å, and 2 Se atoms have moved 0.6 to 0.8 Å away from it.", "At a charge of +2 the defect can capture an electron from the conduction-band bottom, which frees 1.76 eV. The atoms then move, by 8.9 amu^½ Å in mass-weighted distance, and give 1.02 eV to phonons, so the emission peaks at 0.74 eV. Of that relaxation, 0.09 eV is the correction for the cell's size, mostly for the ions' polarisation beyond it. The motion and its forces are only those within the cell. By the forces that set off that motion, the phonons' mean energy is 19 meV, and so the Huang–Rhys factor is 54. That makes the band 0.33 eV wide at half its height in the cold, and 0.55 eV at 300 K. The two states' parabolas cross 0.13 eV up, which is the classical barrier to capture without light. Any error in HSE06's gap passes into these energies. This capture is at the level (+2/+1), 0.76 eV above the valence-band top and 1.76 eV below the conduction-band bottom. That isn't among the levels above, since the state at a charge of +1 misses being stable by 0.08 eV where it comes nearest. In that state, with one unpaired electron and 58% of the atoms' spin on one Se, it has 2 Se at 2.45 to 2.56 Å, and one Se atom has moved 0.8 Å away from it. Stiff modes rule the phonons' mean energy, so the Huang–Rhys factor is a lower bound. In our tests in GaN, this method's emission peaks were 0.15 to 0.9 eV too low.", "The size correction reaches 3.2 eV, so the energy at a charge of +4 and +3 is less sure. Each charge's spin was chosen at a k-point that splits degenerate levels, and in PBEsol unless another came close there, so a higher one may be the true one. Only its likeliest places were calculated, so a lower one may have been missed. Only the nearest neighbours are listed, so longer bonds may be left out. HSE06 often makes so wide a gap too narrow, by a few tenths of an eV or, in the widest, by over 2 eV, so levels may lie further from one edge or both than is given, and one just inside the true gap may be missed. The edges' error also passes into the formation energies of charged states, and of those with a shallow or localised carrier."]}, "run_times": {"this_property": ["Our DFT code, r²SCAN single point (7 atoms, 4×4×4 k-mesh): 7 s on 4 vCPUs (AMD EPYC).", "Our DFT code, HSE06 single point with band energies (7 atoms, 4×4×4 k-mesh, bands at 2 k-points): 37 s on 16 vCPUs (AMD EPYC).", "Our DFT code, r²SCAN single point with band energies (7 atoms, 128 k-points, bands at 4 k-points): 13 s on 4 vCPUs (AMD EPYC).", "Our DFT code, r²SCAN DFPT Γ-point phonons, permittivity and Born charges with their ground state (7 atoms, 5×5×5 k-mesh, further k-points of its own for the field's response): 41 s on 16 vCPUs (AMD EPYC).", "pydefect, finite-size charge corrections, 26 runs: 2 to 5 s each on 4 vCPUs, summing to 74 s.", "Its runs, timed or not, include those on the perfect crystal, and any on an element, but not those behind its hull of competing phases."]}}